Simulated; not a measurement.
{"formula": "Ag2ZnGeS4", "space_group": "I-4", "property": "point defect", "of": {"defect": "S vacancy"}, "method": {"name": "r²SCAN supercell at one k-point, searched from several starting structures in PBEsol, corrected for its size, and set against HSE06's band edges", "program": "VASP 6.6.1, with our DFT code for the band edges and the permittivity, and pydefect 0.10.1 for the correction", "known_error": "Seven anion vacancies' levels were 0.6 eV from measured ones on average; formation energies were 0.5 eV off for Schottky and Frenkel pairs, nearly all in halides, and a like calculation of neutral oxygen vacancies was 0.8 eV off."}, "notes": ["Charges from +2 to 0 were calculated, in a supercell of 48 atoms whose images lie 10.5 Å apart. There, at one mean-value k-point, away from Γ, VASP relaxed seven defect structures with PBEsol, and then, with r²SCAN, the best at each charge that the defect held. A relaxation stops, often at its first step in the second functional, once it is predicted to gain under 4 meV more in the first or 8 meV in the second, and that gain is counted. One that runs out of steps may have up to 50 meV left. The size correction (after Kumagai and Oba) uses a static permittivity of 9.1 to 9.2 by axis.", "The remaining notes are on the crystal's structure and ground state.", "r²SCAN puts Cu's and Ag's filled d levels too high, so such a compound's gap is typically 0.6 to 1.1 eV too narrow, and can close."], "caution": "Some of these results are doubtful; see the notes after them.", "values": {"host_band_gap_eV": 2.16, "stable_charges": null, "transition_levels": [{"charges": "+2/+1", "above_valence_band_eV": 0.58, "below_conduction_band_eV": 1.58}, {"charges": "+1/0", "above_valence_band_eV": 0.65, "below_conduction_band_eV": 1.51}], "formation_energy_with_fermi_level_at_valence_band_top_eV": {"+2": 0.37, "+1": 0.94, "0": 1.59}, "formation_energy_with_fermi_level_in_mid_gap_eV": 1.59, "growth_for_these_energies": {"favours_the_defect": "most", "chemical_potentials_from_elements_at_0_K_eV": {"S": -0.64}, "in_equilibrium_with": ["elemental Ag", "elemental Ge", "solid ZnS from the Materials Project"]}, "opposite_growth": {"chemical_potentials_from_elements_at_0_K_eV": {"S": 0.0}, "in_equilibrium_with": ["elemental S"], "adds_to_formation_energy_eV": 0.64}, "unpaired_electrons": {"+2": 0, "+1": 1, "0": 0}, "capture_of_a_carrier": {"charge_before": 1, "captures": "electron", "zero_phonon_line_eV": 1.51, "relaxation_energy_eV": 0.52, "mean_phonon_energy_meV": 30, "huang_rhys_factor": 17.5, "classical_barrier_to_nonradiative_capture_eV": 0.47, "emission_peak_if_radiative_eV": 0.99, "emission_width_at_300_K_eV": 0.41}}, "structure": {"cell": {"a": 5.743, "c": 10.414}, "sites": [["Ag", "2a", 0, 0, 0], ["Ag", "2c", 0, 0.5, 0.25], ["Zn", "2b", 0, 0, 0.5], ["Ge", "2d", 0, 0.5, 0.75], ["S", "8g", 0.2101, 0.2598, 0.6275]], "relaxed_in": "r²SCAN", "starting_structure": "a calculated one from the Materials Project"}, "ground_state": {"method": "r²SCAN", "program": "our DFT code", "energy_above_hull_meV_per_atom": 0, "magnetic_order": "none"}, "notes_on_the_results": {"notes": ["Aligned by the mean electrostatic potential, HSE06's valence-band top lies 0.48 eV below r²SCAN's, and its conduction-band bottom 0.22 eV above r²SCAN's, whose gap is 1.45 eV with the supercell's settings. Unless it is said below, a deep level stays put while those edges move, so its depth changes by that edge's shift.", "At a charge of +2, its nearest Ge (at first 2.23 Å away) moves about 0.85 Å outwards, its nearest Zn (at first 2.33 Å away) moves about 0.7 Å outwards, and its 2 nearest Ag (at first 2.54 to 2.57 Å away) move about 0.65 Å outwards. At a charge of +1, with one unpaired electron and 57% of the atoms' spin on one Ge and two S, its nearest Ge (at first 2.23 Å away) moves about 0.1 Å inwards, its nearest Zn (at first 2.33 Å away) moves about 0.7 Å outwards, and its 2 nearest Ag (at first 2.54 to 2.57 Å away) move about 0.6 Å outwards. At a charge of 0, its nearest Ge (at first 2.23 Å away) moves about 0.5 Å inwards, its nearest Zn (at first 2.33 Å away) moves about 0.65 Å outwards, and its 2 nearest Ag (at first 2.54 to 2.57 Å away) move about 0.55 Å outwards.", "At a charge of +1 the defect can capture an electron from the conduction-band bottom, which frees 1.51 eV. The atoms then move, by 4.2 amu^½ Å in mass-weighted distance, and give 0.52 eV to phonons, so the emission peaks at 0.99 eV. Of that relaxation, 0.08 eV is the correction for the cell's size, mostly for the ions' polarisation beyond it. The motion and its forces are only those within the cell. By the forces that set off that motion, the phonons' mean energy is 30 meV, and so the Huang–Rhys factor is 18. That makes the band 0.29 eV wide at half its height in the cold, and 0.41 eV at 300 K. The two states' parabolas cross 0.47 eV up, which is the classical barrier to capture without light. Any error in HSE06's gap passes into these energies. Stiff modes rule the phonons' mean energy, so the Huang–Rhys factor is a lower bound. In our tests in GaN, this method's emission peaks were 0.15 to 0.9 eV too low.", "No run was made at a negative charge, since the search stops where PBEsol shows no level of the defect's own for more electrons, so such a state isn't ruled out.", "A separate search, for the crystal's doping limits, found this defect lower, with a formation energy at the valence-band top of 3.38 eV at a charge of −1 and 5.54 eV at −2. So which charges are stable isn't settled, nor is any level or energy that this undercuts.", "These numbers aren't settled, and are only for information. The charges that came out stable are +2, +1 and 0.", "The charge +1 is stable by only 0.03 eV, which is within this method's error, so it may not be stable at all."]}, "run_times": {"this_property": ["Our DFT code, r²SCAN single point (8 atoms, 4×4×4 k-mesh): 9 s on 4 vCPUs (Intel Xeon Platinum 8375C).", "Our DFT code, HSE06 single point with band energies (8 atoms, 5×5×5 k-mesh, bands at 2 k-points): 73 s on 16 vCPUs (AMD EPYC).", "Our DFT code, r²SCAN single point with band energies (8 atoms, 5×5×5 k-mesh, bands at 4 k-points): 8 s on 4 vCPUs (AMD EPYC).", "Our DFT code, r²SCAN DFPT Γ-point phonons, permittivity and Born charges with their ground state (8 atoms, 128 k-points, further k-points of its own for the field's response): 2.9 min on 4 vCPUs (Intel Xeon Platinum 8375C).", "pydefect, finite-size charge corrections, 7 runs: 2 to 4 s each on 4 vCPUs (AMD EPYC), summing to 16 s.", "Its runs, timed or not, include those on the perfect crystal, and any on an element, but not those behind its hull of competing phases."]}}